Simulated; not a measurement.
{"formula": "CeScS3", "space_group": "Pnma", "property": "relaxed structure and formation energy", "method": {"name": "r²SCAN", "program": "dft", "known_error": "On compounds other than oxides and halides in our tests, it missed measured formation enthalpies by 0.06 eV per atom and volumes by 1.6% on average."}, "notes": ["A learned potential took the relaxation's first steps, and DFT finished it. No distortion of lower symmetry was looked for, except any that an order of spins or orbitals brings, so the crystal may be unstable against one.", "The hull is built from a list of measured and predicted phases of these elements, in the same method. Most of those were relaxed by a learned potential and then loosely by DFT, which in a few left the potential's cell as it was.", "In our tests the cohesive energies of 22 transition metals missed by 0.4 eV per atom on average, and a compound carries its elements' errors in proportion.", "A label such as S1 counts that element's sites, in the structure's order.", "The formation energy is relative to fcc Ce, hcp Sc (ferromagnetic in r²SCAN, unlike the real metal; the moments lower that metal by about 40 meV per Sc atom) and orthorhombic S₈.", "r²SCAN leaves the 4f electron of trivalent Ce at the Fermi level, which can make an insulator a metal. A partly filled 4f shell has several states in r²SCAN, and a calculation can end in one that is up to 0.1 eV per atom above the lowest.", "r²SCAN can choose the wrong magnetic order, or give one to a crystal that really has none.", "The moment on Ce is the spin alone, without the orbital moment, which opposes the spin and is usually larger."], "caution": "Some of these results are doubtful; see the notes after them.", "structure": {"cell": {"a": 7.184, "b": 9.58, "c": 6.533}, "sites": [["Ce", "4c", 0.0964, 0.25, 0.4659], ["Sc", "4a", 0, 0, 0], ["S", "4c", 0.4636, 0.25, 0.6245], ["S", "8d", 0.188, 0.5605, 0.6796]], "relaxed_in": "r²SCAN", "before_relaxation": {"source": "a calculated one from the Materials Project", "space_group": "Pnma", "cell": {"a": 7.19, "b": 9.594, "c": 6.527}, "sites": [["Ce", "4c", 0.0971, 0.25, 0.4654], ["Sc", "4a", 0, 0, 0], ["S", "4c", 0.4637, 0.25, 0.6249], ["S", "8d", 0.1878, 0.5607, 0.6787]]}}, "values": {"formation_energy_eV_per_atom": -2.334, "energy_above_hull_meV_per_atom": 0, "cohesive_energy_eV_per_atom": 5.71, "band_gap_eV": 0.92, "gap_is_direct": false, "least_direct_gap_eV": 0.94, "density_g_per_cm3": 4.15, "volume_Å3_per_atom": 22.48, "magnetic_order": "antiferromagnetic", "kind_of_order_is_decided_in_this_method": false, "net_moment_μB_per_formula_unit": 0.0, "dimensions_of_bonding": 3, "is_polar": false, "nearest_neighbours_Å": {"Sc–S": 2.54, "Ce–S": 2.83}, "neighbours": {"Ce": "8 S at 2.83 to 3.35 Å [1 more S at 3.97 Å]", "Sc": "6 S (2 at 2.54, 2 at 2.56 and 2 at 2.60 Å) [ScS₆ octahedron]", "S1": "2 Sc at 2.54 Å (141° apart) and 2 Ce at 2.83 and 2.84 Å", "S2": "2 Sc at 2.56 and 2.60 Å (141° apart) and 3 Ce (1 at 2.89, 1 at 3.03 and 1 at 3.35 Å)"}, "shortest_distances_of_other_pairs_Å": {"Ce–Sc": 3.77}, "lowest_mixture_of_other_formulas": [{"formula": "Ce3ScS6", "space_group": "Pnnm", "share_of_atoms": 0.667, "formation_energy_eV_per_atom": -2.38, "structure_is_by_analogy": true}, {"formula": "Sc2S3", "space_group": "Fddd", "share_of_atoms": 0.333, "formation_energy_eV_per_atom": -2.197, "structure_is_from": "the Materials Project"}], "energy_above_that_mixture_meV_per_atom": -15}, "notes_on_the_results": {"notes": ["The lowest orders that were compared lie within 1 meV per magnetic atom of each other, so in this method the crystal would order only below about 10 K, if at all, unless other pairs of spins couple more strongly.", "Through its 8 S, Ce shares faces with 2 Sc, edges with 4 Ce and 4 Sc, and corners with 6 Ce and 2 Sc. Through its 6 S, Sc shares faces with 2 Ce, edges with 4 Ce, and corners with 2 Ce and 6 Sc (Sc–S–Sc 141°).", "Another structure of this formula, one built by analogy with a form of ScUS₃, in space group Cmcm, lies 4 meV per atom above the crystal, which counts as a tie, and its volume is about 3% smaller.", "The relaxed crystal is itself among the listed phases, one from the Materials Project, and the Materials Project or the COD lists a sample in its space group.", "The magnetic order is undecided, since the lowest states are too close to rank with confidence.", "The gap depends on the order: in r²SCAN and on the same k-points, another state, with a net moment of 0.5 μB per formula unit, has a gap that is 0.12 eV narrower.", "The band gap is indirect, from a point near k = (0.27, 0, 0.17) to Γ. At their nearest, the two edges' k-points lie 0.28 Å⁻¹ apart. The least direct gap lies at Γ. Here k is in the reciprocal axes of the conventional cell.", "Beside the open 4f shell of trivalent Ce, the gap in r²SCAN usually opens at the 4f levels, and one of this size was typically a third of HSE06's in our tests."]}, "run_times": {"relaxation_and_ground_state": ["r²SCAN single point, 2 runs (20 atoms): 29 s (54 k-points, light settings) and 1.8 min (24 k-points, spin-polarised) on 4 vCPUs (AMD EPYC).", "r²SCAN single point, 22 runs (spin-polarised): from 45 s (20 atoms, 48 k-points, light settings) to 9.9 min (80 atoms, 15 k-points, light settings) on 16 vCPUs (AMD EPYC), summing to 45 min.", "r²SCAN single point (40 atoms, 48 k-points, spin-polarised): 40 min on 32 vCPUs (AMD EPYC).", "r²SCAN relaxation (20 atoms, 54 k-points, spin-polarised, 7 steps): 3.3 min on 16 vCPUs (AMD EPYC).", "r²SCAN single point, with its SCF unconverged (40 atoms, 48 k-points, spin-polarised): 13 min on 16 vCPUs (AMD EPYC).", "r²SCAN single point with band energies, 2 runs (20 atoms, 96 k-points, spin-polarised): 2.7 min (bands at 19 k-points) and 3.0 min (bands at 73 k-points) on 16 vCPUs (AMD EPYC).", "Together these used 39 vCPU-hours."]}}